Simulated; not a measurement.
{"formula": "Rb2Hg3Se4", "space_group": "Ibam", "property": "infrared spectrum", "method": {"name": "r²SCAN+rVV10, from the harmonic vibrations at Γ and the Born charges, with the response to a field in r²SCAN", "program": "dft", "known_error": "In our tests of r²SCAN on 200 measured infrared and Raman lines of 41 crystals, half of the frequencies were within 1.6% and nine in ten within 7%, soft ones worst, but no intensity was compared with a measurement."}, "notes": ["By symmetry, the optical modes are 6Ag + 8B1g + 6B2g + 7B3g, seen in Raman spectra alone; 6B1u + 6B2u + 7B3u, seen in infrared spectra alone; and 5Au, seen in neither.", "Only a few kinds of bond are examined in naming a mode's motion, so it may also stretch others.", "The lines are at their harmonic, transverse frequencies. Stability away from Γ wasn't calculated. Intensities are areas, averaged over directions and for a mole of the formula as it's written. A relative one has the largest as 100, and is null where symmetry forbids the line. Brackets give the direction of the field that is absorbed. Only the main shares of the kinetic energy are given.", "The values leave out spin–orbit coupling.", "The remaining notes are on the crystal's structure and ground state.", "The gap in r²SCAN+rVV10 is typically 20 to 30% too narrow, by our tests."], "caution": "Some of these results are doubtful; see the notes after them.", "structure": {"cell": {"a": 6.424, "b": 11.704, "c": 14.492}, "sites": [["Rb", "8j", 0.2294, 0.3804, 0], ["Hg", "4a", 0, 0, 0.25], ["Hg", "8g", 0, 0.3391, 0.25], ["Se", "16k", 0.2236, 0.1315, 0.133]], "relaxed_in": "r²SCAN+rVV10", "starting_structure": "a calculated one from the Materials Project"}, "values": {"infrared_active_lines": 19, "strongest_line_cm-1": 235, "its_intensity_km_per_mol": 150, "total_intensity_km_per_mol": 959, "highest_polar_longitudinal_frequency_cm-1": 246, "lines": [{"frequency_cm-1": 21, "symmetry": "B2u (∥ b)", "relative_intensity": 64, "raman_active": false, "kinetic_energy": "Se 40%, Hg 38%, Rb 22%"}, {"frequency_cm-1": 28, "symmetry": "B2g", "relative_intensity": null, "raman_active": true, "kinetic_energy": "Hg 92%"}, {"frequency_cm-1": 31, "symmetry": "B3g", "relative_intensity": null, "raman_active": true, "kinetic_energy": "Hg 89%"}, {"frequency_cm-1": 34, "symmetry": "B1u (∥ c)", "relative_intensity": 0, "raman_active": false, "kinetic_energy": "Hg 72%, Se 28%"}, {"frequency_cm-1": 34, "symmetry": "Au", "relative_intensity": null, "raman_active": false, "kinetic_energy": "Hg 69%, Rb 18%"}, {"frequency_cm-1": 34, "symmetry": "B2g", "relative_intensity": null, "raman_active": true, "kinetic_energy": "Hg 68%, Rb 16%, Se 16%"}, {"frequency_cm-1": 36, "symmetry": "B1g", "relative_intensity": null, "raman_active": true, "kinetic_energy": "Hg 70%, Se 24%"}, {"frequency_cm-1": 36, "symmetry": "B3g", "relative_intensity": null, "raman_active": true, "kinetic_energy": "Hg 72%, Se 28%"}, {"frequency_cm-1": 37, "symmetry": "B3u (∥ a)", "relative_intensity": 13, "raman_active": false, "kinetic_energy": "Rb 45%, Hg 31%, Se 25%"}, {"frequency_cm-1": 38, "symmetry": "B3u (∥ a)", "relative_intensity": 0, "raman_active": false, "kinetic_energy": "Hg 50%, Rb 42%"}, {"frequency_cm-1": 38, "symmetry": "B1u (∥ c)", "relative_intensity": 7, "raman_active": false, "kinetic_energy": "Hg 84%"}, {"frequency_cm-1": 39, "symmetry": "Ag", "relative_intensity": null, "raman_active": true, "kinetic_energy": "Hg 98%"}, {"frequency_cm-1": 42, "symmetry": "B1g", "relative_intensity": null, "raman_active": true, "kinetic_energy": "Hg 86%"}, {"frequency_cm-1": 45, "symmetry": "B3u (∥ a)", "relative_intensity": 17, "raman_active": false, "kinetic_energy": "Hg 67%, Se 27%"}, {"frequency_cm-1": 46, "symmetry": "B2u (∥ b)", "relative_intensity": 0, "raman_active": false, "kinetic_energy": "Rb 84%"}, {"frequency_cm-1": 49, "symmetry": "B1g", "relative_intensity": null, "raman_active": true, "kinetic_energy": "Hg 58%, Se 22%, Rb 20%"}, {"frequency_cm-1": 50, "symmetry": "B3g", "relative_intensity": null, "raman_active": true, "kinetic_energy": "Rb 60%, Hg 27%"}, {"frequency_cm-1": 51, "symmetry": "Ag", "relative_intensity": null, "raman_active": true, "kinetic_energy": "Rb 99%"}, {"frequency_cm-1": 54, "symmetry": "B2u (∥ b)", "relative_intensity": 0, "raman_active": false, "kinetic_energy": "Hg 73%"}, {"frequency_cm-1": 61, "symmetry": "B1g", "relative_intensity": null, "raman_active": true, "kinetic_energy": "Rb 83%"}, {"frequency_cm-1": 62, "symmetry": "B2g", "relative_intensity": null, "raman_active": true, "kinetic_energy": "Rb 65%, Se 21%"}, {"frequency_cm-1": 64, "symmetry": "B3u (∥ a)", "relative_intensity": 62, "raman_active": false, "kinetic_energy": "Se 61%, Hg 36%"}, {"frequency_cm-1": 64, "symmetry": "B1u (∥ c)", "relative_intensity": 26, "raman_active": false, "kinetic_energy": "Se 82%"}, {"frequency_cm-1": 66, "symmetry": "Au", "relative_intensity": null, "raman_active": false, "kinetic_energy": "Rb 66%, Hg 28%"}, {"frequency_cm-1": 68, "symmetry": "Ag", "relative_intensity": null, "raman_active": true, "kinetic_energy": "Rb 57%, Se 41%"}, {"frequency_cm-1": 68, "symmetry": "B3g", "relative_intensity": null, "raman_active": true, "kinetic_energy": "Se 53%, Hg 33%"}, {"frequency_cm-1": 74, "symmetry": "B1u (∥ c)", "relative_intensity": 34, "raman_active": false, "kinetic_energy": "Rb 69%, Hg 16%"}, {"frequency_cm-1": 75, "symmetry": "B3g", "relative_intensity": null, "raman_active": true, "kinetic_energy": "Se 53%, Hg 25%, Rb 22%"}, {"frequency_cm-1": 81, "symmetry": "B1g", "relative_intensity": null, "raman_active": true, "kinetic_energy": "Se 73%, Rb 25%"}, {"frequency_cm-1": 82, "symmetry": "Au", "relative_intensity": null, "raman_active": false, "kinetic_energy": "Se 82%"}, {"frequency_cm-1": 86, "symmetry": "B3u (∥ a)", "relative_intensity": 0, "raman_active": false, "kinetic_energy": "Rb 89%"}, {"frequency_cm-1": 88, "symmetry": "B1g", "relative_intensity": null, "raman_active": true, "kinetic_energy": "Rb 66%, Se 26%"}, {"frequency_cm-1": 91, "symmetry": "B2g", "relative_intensity": null, "raman_active": true, "kinetic_energy": "Se 80%, Rb 17%"}, {"frequency_cm-1": 92, "symmetry": "B2u (∥ b)", "relative_intensity": 87, "raman_active": false, "kinetic_energy": "Rb 63%, Se 35%"}, {"frequency_cm-1": 102, "symmetry": "Ag", "relative_intensity": null, "raman_active": true, "kinetic_energy": "Se 61%, Rb 38%"}, {"frequency_cm-1": 125, "symmetry": "B3g", "relative_intensity": null, "raman_active": true, "kinetic_energy": "Se 87%", "motion": "stretches Hg–Se"}, {"frequency_cm-1": 137, "symmetry": "B3u (∥ a)", "relative_intensity": 85, "raman_active": false, "kinetic_energy": "Se 87%", "motion": "stretches Hg–Se"}, {"frequency_cm-1": 138, "symmetry": "B2g", "relative_intensity": null, "raman_active": true, "kinetic_energy": "Se 78%, Hg 21%", "motion": "stretches Hg–Se"}, {"frequency_cm-1": 139, "symmetry": "B2u (∥ b)", "relative_intensity": 61, "raman_active": false, "kinetic_energy": "Se 82%, Hg 17%", "motion": "stretches Hg–Se"}, {"frequency_cm-1": 142, "symmetry": "B1u (∥ c)", "relative_intensity": 29, "raman_active": false, "kinetic_energy": "Se 74%, Hg 26%", "motion": "stretches Hg–Se"}, {"frequency_cm-1": 143, "symmetry": "B1g", "relative_intensity": null, "raman_active": true, "kinetic_energy": "Se 77%, Hg 23%", "motion": "stretches Hg–Se"}, {"frequency_cm-1": 147, "symmetry": "Au", "relative_intensity": null, "raman_active": false, "kinetic_energy": "Se 99%", "motion": "stretches Hg–Se"}, {"frequency_cm-1": 150, "symmetry": "Ag", "relative_intensity": null, "raman_active": true, "kinetic_energy": "Se 96%", "motion": "stretches Hg–Se"}, {"frequency_cm-1": 187, "symmetry": "B2g", "relative_intensity": null, "raman_active": true, "kinetic_energy": "Se 100%", "motion": "stretches Hg–Se"}, {"frequency_cm-1": 187, "symmetry": "B2u (∥ b)", "relative_intensity": 3, "raman_active": false, "kinetic_energy": "Se 100%", "motion": "stretches Hg–Se"}, {"frequency_cm-1": 189, "symmetry": "Au", "relative_intensity": null, "raman_active": false, "kinetic_energy": "Se 100%", "motion": "stretches Hg–Se"}, {"frequency_cm-1": 195, "symmetry": "Ag", "relative_intensity": null, "raman_active": true, "kinetic_energy": "Se 100%", "motion": "stretches Hg–Se"}, {"frequency_cm-1": 234, "symmetry": "B3g", "relative_intensity": null, "raman_active": true, "kinetic_energy": "Se 58%, Hg 42%", "motion": "stretches Hg–Se"}, {"frequency_cm-1": 235, "symmetry": "B3u (∥ a)", "relative_intensity": 100, "raman_active": false, "kinetic_energy": "Se 58%, Hg 42%", "motion": "stretches Hg–Se"}, {"frequency_cm-1": 237, "symmetry": "B1u (∥ c)", "relative_intensity": 51, "raman_active": false, "kinetic_energy": "Se 58%, Hg 42%", "motion": "stretches Hg–Se"}, {"frequency_cm-1": 242, "symmetry": "B1g", "relative_intensity": null, "raman_active": true, "kinetic_energy": "Se 61%, Hg 39%", "motion": "stretches Hg–Se"}]}, "ground_state": {"method": "r²SCAN+rVV10", "program": "dft", "energy_above_hull_meV_per_atom": 0, "magnetic_order": "none"}, "notes_on_the_results": {"notes": ["The second strongest line, at 92 cm⁻¹, is 87% as strong as the strongest, so a small error could make them change places.", "The Born charges, as means over directions and each element's atoms, are 1.40 for Rb, 1.80 for Hg and −2.05 for Se. A line's dipole needn't follow from the mean Born charges, since their principal values run from 0.47 to 2.71 for Hg and from −2.57 to −1.62 for Se."]}, "run_times": {"this_property": ["r²SCAN+rVV10 finite-difference Γ-point phonons with their ground state (18 atoms, 45 k-points): 2.7 min on 16 vCPUs (AMD EPYC).", "r²SCAN DFPT permittivity and Born charges with their ground state (18 atoms, 45 k-points, further k-points of its own for the field's response): 2.2 min on 16 vCPUs (AMD EPYC).", "Together these used 78 vCPU-minutes."]}}